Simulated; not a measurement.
{"formula": "Zr4IrZn3", "space_group": "Pmmm", "property": "Bader charges", "method": {"name": "r²SCAN, with Bader's analysis of the density", "program": "our DFT code", "known_error": "In our tests on over 100 crystals, our DFT code's and VASP's mean charges of an element differed by 0.01 e in the median, and by about 0.3 e at most, in perchlorates, where our DFT code's match a calculation with all the electrons."}, "notes": ["Sites are numbered by element in the order of the structure's list, and are given only where an element's atoms differ by 0.05 e or more.", "A Bader charge is not an oxidation state: in a salt it's usually smaller, and in an alloy it also counts how the atoms share the space.", "Our own script averages the atoms' charges, and gives any maximum of the density on a bond between two like atoms of a non-metal or metalloid to those atoms.", "Electrons between the atoms, as in an electride, count as an atom's unless the density has a maximum there.", "The values leave out spin–orbit coupling."], "values": {"mean_charges_e": {"Zr": 1.3, "Ir": -2.21, "Zn": -1.0}, "charges_of_unlike_sites_e": {"Zr1": 1.46, "Zr2": 1.12, "Zr3": 1.31, "Zn1": -1.09, "Zn2": -0.95}, "mean_basin_volumes_Å3": {"Zr": 15.5, "Ir": 26.0, "Zn": 19.2}}, "structure": {"cell": {"a": 3.397, "b": 4.65, "c": 9.218}, "sites": [["Zr", "1a", 0, 0, 0], ["Zr", "1c", 0, 0, 0.5], ["Zr", "2r", 0, 0.5, 0.2441], ["Ir", "1f", 0.5, 0.5, 0], ["Zn", "1h", 0.5, 0.5, 0.5], ["Zn", "2s", 0.5, 0, 0.2544]], "relaxed_in": "r²SCAN", "starting_structure": "a calculated one from the Alexandria database"}, "ground_state": {"method": "r²SCAN", "program": "our DFT code", "energy_above_hull_meV_per_atom": 44, "magnetic_order": "none"}, "run_times": {"this_property": ["Our DFT code, r²SCAN single point with Bader charges (8 atoms, 616 k-points): 36 s on 4 vCPUs (AMD EPYC)."]}}